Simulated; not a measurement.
{"formula": "ScIn3", "space_group": "Pm-3m", "property": "electron–phonon coupling and superconductivity", "method": {"name": "Harmonic phonons and their coupling to the electrons by linear response in r²SCAN, without spin–orbit coupling, and then the isotropic Eliashberg equations, with an assumed μ* of 0.13, the conventional value (arXiv:cond-mat/9604124), which we take at the phonons' root mean square energy", "program": "dft", "known_error": "In our tests on 39 superconductors it gave 0.3 to 5.5 times the measured transition temperature, and typically 1.3 times, on 20 its λ was typically 1.5 times the value inferred from experiment, and a few metals that hardly superconduct, or don't, got transitions of up to 12 K."}, "notes": ["The mesh of phonons stands for a supercell 13 Å wide. The electrons' smearing of 0.4 eV, with which the phonons were calculated, can hide a weak charge-density wave. For the sums over the Fermi surface, the phonons and their coupling were interpolated onto a much denser mesh.", "Our own script gets the gap at 0 K, which is Δ and not 2Δ, from the isotropic transition by Mitrović's fit, the coherence length from that gap, and the penetration depth from λ and the plasma energy, as means over directions for a crystal without defects."], "caution": "Some of these results are doubtful; see the notes after them.", "values": {"electron_phonon_coupling_lambda": 0.56, "lambda_by_the_element_that_moves": {"Sc": 0.18, "In": 0.38}, "three_lowest_branches_share_of_lambda_percent": 28, "most_strongly_coupled_share_of_the_zone_that_gives_half_of_lambda_percent": 43, "superconducting_temperature_K": 1.5, "superconducting_temperature_at_other_mu_star_K": {"0.10": 2.4, "0.16": 0.87}, "superconducting_temperature_anisotropic_K": 1.7, "superconducting_temperature_by_mcmillans_formula_K": 1.7, "superconducting_temperature_by_allen_and_dynes_formula_K": 1.8, "superconducting_gap_meV": 0.23, "gap_spread_percent": 17, "london_penetration_depth_nm": 39, "coherence_length_nm": 460, "sommerfeld_coefficient_with_phonon_enhancement_mJ_per_K2_per_mol_of_formula_units": 8.1, "states_of_both_spins_at_fermi_level_per_eV_per_atom": 0.55, "plasma_energy_eV": 6.3, "root_mean_square_fermi_speed_1e6_m_per_s": 0.79, "coupling_weighted_logarithmic_mean_phonon_energy_meV": 12, "coupling_weighted_root_mean_square_phonon_energy_meV": 15, "lambda_times_mean_square_phonon_energy_meV2": 130, "phonon_energy_below_which_half_of_lambda_lies_meV": 13, "highest_phonon_energy_meV": 24}, "structure": {"cell": {"a": 4.491}, "sites": [["Sc", "1a", 0, 0, 0], ["In", "3c", 0, 0.5, 0.5]], "relaxed_in": "r²SCAN", "starting_structure": "a measured one from the Crystallography Open Database"}, "ground_state": {"method": "r²SCAN", "program": "dft", "energy_above_hull_meV_per_atom": 0, "magnetic_order": "none"}, "notes_on_the_results": {"notes": ["The density of states is averaged over much less than 0.1 eV, and a mean over that range differs from it.", "The anisotropic transition temperature is from equations that let the gap vary over the Fermi surface, and follow the density of states away from the Fermi level. At a quarter of that temperature, the middle 90% of the states at the Fermi level have gaps of 0.23 to 0.28 meV, a spread of 17% of their mean.", "With an eighth of the points on the mesh for the Fermi surface, λ comes out within 1%, and the transition within 0.1 K. The density of states on the mesh for the Fermi surface is 4% above the converged one, so λ is probably about as much too high. The figure that is given for the states at the Fermi level is the converged one, and not the mesh's. The phonons' own mesh wasn't refined. The phonons were calculated directly at none of the wavevectors that would double the primitive cell, so an instability there could be missed."]}, "run_times": {"this_property": ["r²SCAN single point (4 atoms, 5×5×5 k-mesh): 4 s on 4 vCPUs (Intel Xeon 6975P-C).", "r²SCAN relaxation (4 atoms, 500 k-points, 2 steps): 4 s on 4 vCPUs (AMD EPYC).", "r²SCAN relaxation (4 atoms, 2,916 k-points, 2 steps): 5 s on 16 vCPUs (Intel Xeon).", "r²SCAN DFPT electron–phonon coupling with its ground state, Boltzmann resistivity and Eliashberg equations (4 atoms, 9×9×9 k-mesh, 3×3×3 q-mesh, 22×22×22 fine k- and q-mesh): 3.3 min on 16 vCPUs (AMD EPYC).", "Together these used 54 vCPU-minutes."]}}